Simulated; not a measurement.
{"formula": "CuHPO3·2H2O", "space_group": "P2_12_12_1", "property": "relaxed structure and formation energy", "method": {"name": "r²SCAN", "program": "dft", "known_error": "On oxides and halides in our tests, it missed measured formation enthalpies by 0.07 eV per atom and volumes by 1% on average. Its competing phases and elements may have used any of our builds. Put on one zero, their energies agreed within 0.13 meV per atom in nine of ten, but about one magnetic run in fifty ended in another state."}, "notes": ["The hull is built from a list of measured and predicted phases of these elements, in the same method. Most of those were relaxed by a learned potential and then loosely by DFT, which in a few left the potential's cell as it was.", "In our tests the cohesive energies of 22 transition metals missed by 0.4 eV per atom on average, and a compound carries its elements' errors in proportion.", "The formation energy leaves out zero-point energy, which matters with so much hydrogen.", "A label such as H1 counts that element's sites, in the structure's order.", "The formation energy is relative to fcc Cu, H₂ molecules, black P (measured enthalpies usually start from red P or else from white P, which lies higher) and O₂ molecules.", "r²SCAN binds monovalent Cu in oxides too weakly against divalent Cu and the metal, by about 0.1 eV for each Cu atom in our test against measurement. So it makes Cu₂O unstable against CuO and Cu, though the real one is stable.", "r²SCAN can choose the wrong magnetic order, or give one to a crystal that really has none."], "caution": "Some of these results are doubtful; see the notes after them.", "values": {"formation_energy_eV_per_atom": -1.225, "energy_above_hull_meV_per_atom": 114, "cohesive_energy_eV_per_atom": 3.99, "band_gap_eV": 1.68, "gap_is_direct": false, "least_direct_gap_eV": 1.7, "density_g_per_cm3": 2.73, "volume_Å3_per_atom": 9.11, "magnetic_order": "antiferromagnetic", "kind_of_order_is_decided_in_this_method": true, "net_moment_μB_per_formula_unit": 0.0, "dimensions_of_bonding": 3, "is_polar": false, "nearest_neighbours_Å": {"H–O": 0.97, "H–P": 1.39, "P–O": 1.53, "Cu–O": 1.94}, "neighbours": {"Cu": "5 O (4 at 1.94 to 1.98 and 1 at 2.31 Å) [CuO₅ square pyramid]", "H1 and H2": "1 O at 0.97 to 0.98 Å, facing 1 O at 1.79 to 1.96 Å (O–H···O 155 to 171°)", "H3": "1 P at 1.39 Å", "H4 and H5": "1 O at 0.99 to 1.00 Å, facing 1 O at 1.62 to 1.71 Å (O–H···O 167 to 172°)", "P": "1 H at 1.39 Å and 3 O (1 at 1.53 and 2 at 1.54 Å)", "O1, O2 and O5": "1 P at 1.53 to 1.54 Å and 1 Cu at 1.94 to 1.96 Å (P–O–Cu 127 to 130°)", "O3": "2 H at 0.97 and 0.98 Å (103° apart) and 1 Cu at 2.31 Å", "O4": "2 H at 0.99 and 1.00 Å (107° apart) and 1 Cu at 1.98 Å"}, "lowest_mixture_of_other_formulas": [{"formula": "(H3PO4)2·H2O", "space_group": "P2_1/c", "share_of_atoms": 0.792, "formation_energy_eV_per_atom": -1.527, "structure_is_from": "the Materials Project"}, {"formula": "H2O", "space_group": "Cmc2_1", "share_of_atoms": 0.125, "formation_energy_eV_per_atom": -1.045, "structure_is_from": "the Materials Project"}, {"formula": "Cu", "share_of_atoms": 0.083}], "energy_above_that_mixture_meV_per_atom": 114}, "measured": ["Measured at 193 K: a = 6.691 Å, b = 7.373 Å and c = 8.955 Å (Bali and Massa, Acta Crystallographica E, 2002; COD 2201129). The relaxed volume is 1.0% smaller. In the measured cell, the relaxed fractional coordinates put every atom but H within 0.08 Å of its measured place, and every H within 0.22 Å. A measured place of H is often rough, above all where it was found with X-rays, which hardly see H and put it too near the atom that it is bonded to.", "Measured: volume 9.20 Å³/atom (193 K, diffraction)."], "structure": {"cell": {"a": 6.651, "b": 7.34, "c": 8.958}, "sites": [["Cu", "4a", 0.2306, 0.031, 0.4041], ["H", "4a", 0.0167, 0.4422, 0.3422], ["H", "4a", 0.062, 0.6449, 0.3245], ["H", "4a", 0.139, 0.692, 0.6133], ["H", "4a", 0.1208, 0.3128, 0.5591], ["H", "4a", 0.1862, 0.6321, 0.9635], ["P", "4a", 0.0111, 0.3175, 0.8523], ["O", "4a", 0.0012, 0.9722, 0.5327], ["O", "4a", 0.023, 0.8863, 0.8079], ["O", "4a", 0.0471, 0.056, 0.1862], ["O", "4a", 0.193, 0.2888, 0.4635], ["O", "4a", 0.2165, 0.2233, 0.8578]], "relaxed_in": "r²SCAN", "before_relaxation": {"source": "a measured one from the Crystallography Open Database", "space_group": "P2_12_12_1", "cell": {"a": 6.691, "b": 7.373, "c": 8.955}, "sites": [["Cu", "4a", 0.2323, 0.0287, 0.4042], ["H", "4a", 0.012, 0.458, 0.324], ["H", "4a", 0.049, 0.623, 0.325], ["H", "4a", 0.113, 0.708, 0.619], ["H", "4a", 0.147, 0.304, 0.554], ["H", "4a", 0.184, 0.65, 0.967], ["P", "4a", 0.0108, 0.3186, 0.8523], ["O", "4a", 0.0036, 0.971, 0.5311], ["O", "4a", 0.0231, 0.8894, 0.8069], ["O", "4a", 0.0453, 0.0525, 0.1874], ["O", "4a", 0.2006, 0.2846, 0.4678], ["O", "4a", 0.215, 0.2253, 0.8584]]}}, "notes_on_the_results": {"notes": ["DFT reaches this structure both by itself and after a learned potential has taken the relaxation's first steps. No distortion of lower symmetry was looked for, except any that an order of spins or orbitals brings, so the crystal may be unstable against one.", "Through its 5 O, Cu shares corners with 3 P. Through its 3 O, P shares corners with 3 Cu.", "Another structure of this formula, a measured one (COD 2221487) in space group P2_1/c, lies 4 meV per atom above the crystal, which counts as a tie, and has nearly the same volume.", "The relaxed crystal is itself among the listed phases, one from the Materials Project, and the Materials Project or the COD lists a sample in its space group.", "The band gap is indirect, from Γ to the zone-boundary point k = (0.5, 0.5, 0). The least direct gap lies at the zone-boundary point k = (0, 0.5, 0). Here k is in the reciprocal axes of the conventional cell.", "Without a U, the gap in r²SCAN of a compound with moments on an open d shell can be several times too narrow."]}, "run_times": {"relaxation_and_ground_state": ["The learned potential PET-MAD, first guess at the structure, which DFT may not use (48 atoms): 28 s on 4 vCPUs (AMD EPYC).", "r²SCAN single point, 18 runs (spin-polarised): from 12 s (48 atoms, 24 k-points) to 41 s (48 atoms, 96 k-points) on 16 vCPUs, summing to 5.5 min.", "r²SCAN single point (48 atoms, 24 k-points, light settings): 18 s on 4 vCPUs (AMD EPYC).", "r²SCAN relaxation, 2 runs (48 atoms, spin-polarised, 7 steps): 28 s (3×3×3 k-mesh) and 34 s (24 k-points) on 16 vCPUs (AMD EPYC).", "r²SCAN single point with band energies, 2 runs (48 atoms, 96 k-points, spin-polarised): 71 s (bands at 44 k-points) and 85 s (bands at 68 k-points) on 16 vCPUs (AMD EPYC).", "Together these used 2.5 vCPU-hours."]}}